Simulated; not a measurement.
{"formula": "Ca(H2PO4)2·H2O", "space_group": "P-1", "property": "surface energy and band edges", "of": {"face": "(0 1 0)", "termination": "H, with half a plane of O at 0.78 Å, H at 1.14 Å, O at 1.25 Å, H at 1.43 Å and O at 1.73 Å beneath it as cut"}, "method": {"name": "r²SCAN+rVV10 on a slab, with HSE06 for the band edges that are marked so", "program": "dft", "known_error": "In our tests on ten faces, ionisation energies were on average 0.4 eV off in HSE06 and 0.8 in r²SCAN, and up to 1.1 and 1.7 too low (MgO), and seven faces' affinities 0.3 and 0.4 eV off on average, and up to 0.9 and 1.2; the surface energy is untested."}, "notes": ["The band edges are the crystal's own, and leave out the face's states in the gap.", "Layers, chains or molecules can stay where the learned potential left them, with forces under the limit, so the outer atoms' moves are unsure.", "The cut isn't flat, but goes round some atoms.", "The cut breaks 6.1 Ca–O (2.47 to 2.61 Å) bonds per nm², besides 6.1 H···O (1.61 to 1.76 Å) hydrogen bonds, for the two new faces together.", "The slab is bare and stoichiometric. A learned potential (PET-OMat) chose its cut and starting positions, from which r²SCAN+rVV10 relaxed it, with its middle held. A reconstruction may have been missed.", "The remaining notes are on the crystal's structure and ground state.", "The gap in r²SCAN+rVV10 is typically 20 to 30% too narrow, by our tests."], "caution": "Some of these results are doubtful; see the notes after them.", "values": {"surface_energy_J_per_m2": 0.35, "ionisation_energy_eV": 7.82, "electron_affinity_eV": 1.62, "ionisation_energy_hse06_eV": 8.68, "electron_affinity_hse06_eV": 1.14, "gap_at_face_eV": 5.95, "filled_surface_states_above_valence_top_eV": 0.25, "tensile_surface_stress_averaged_over_directions_N_per_m": 0.3, "outer_atoms_move_out_from_slab_middle_A": {"H": -0.99}}, "structure": {"cell": {"a": 5.582, "b": 6.139, "c": 11.851, "alpha": 93.12, "beta": 96.38, "gamma": 114.05}, "sites": [["Ca", "2i", 0.0388, 0.2746, 0.1035], ["H", "2i", 0.0462, 0.2147, 0.4922], ["H", "2i", 0.0494, 0.639, 0.3079], ["H", "2i", 0.1611, 0.618, 0.6948], ["H", "2i", 0.3105, 0.4338, 0.7927], ["H", "2i", 0.3416, 0.7928, 0.522], ["H", "2i", 0.4363, 0.0452, 0.1954], ["P", "2i", 0.2708, 0.1136, 0.3738], ["P", "2i", 0.4692, 0.2226, 0.902], ["O", "2i", 0.0698, 0.5015, 0.7458], ["O", "2i", 0.1504, 0.2763, 0.4288], ["O", "2i", 0.1735, 0.8716, 0.4216], ["O", "2i", 0.2143, 0.0984, 0.2456], ["O", "2i", 0.2384, 0.1593, 0.9671], ["O", "2i", 0.253, 0.6718, 0.0348], ["O", "2i", 0.4061, 0.9779, 0.8281], ["O", "2i", 0.4178, 0.7538, 0.594], ["O", "2i", 0.4787, 0.4153, 0.817]], "relaxed_in": "r²SCAN+rVV10", "starting_structure": "a measured one from the Crystallography Open Database", "slab": {"atoms": 108, "thickness_A": 16.7, "surface_cell": {"a": 5.58, "b": 11.85, "gamma": 83.6}}}, "ground_state": {"method": "r²SCAN+rVV10", "program": "dft", "energy_above_hull_meV_per_atom": 0, "magnetic_order": "none"}, "notes_on_the_results": {"notes": ["Relaxing moves H atoms by up to 1.3 Å, so the values are of a face that has rearranged, and may no longer end as it was cut.", "The gap is wider than any in our tests, so the band edges may be off by more than in those."]}, "run_times": {"this_property": ["The learned potential PET-OMat, first guess at the structure, which DFT may not use (36 atoms): 13 s on 4 vCPUs (AMD EPYC).", "The learned potential PET-OMat, screening and relaxations of candidate slabs, 5 runs: from 10 s (at most 128 atoms) to 18 min (at most 128 atoms, 14 faces) on 16 vCPUs (AMD EPYC), summing to 50 min.", "r²SCAN+rVV10 relaxation in a fixed cell, 6 runs (cell with vacuum): from 15 s (36 atoms, 9 k-points, 9 steps) to 5.3 min (288 atoms, 4 k-points, 9 steps) on 16 vCPUs (AMD EPYC), summing to 10 min.", "r²SCAN+rVV10 single point, 11 runs: from 8 s (36 atoms, 6 k-points, cell with vacuum) to 2.2 min (288 atoms, 4 k-points, cell with vacuum) on 16 vCPUs (AMD EPYC), summing to 6.5 min.", "r²SCAN+rVV10 single point with band energies, 5 runs: from 7 s (36 atoms, 18 k-points, bands at 1 k-point) to 5.8 min (288 atoms, 4 k-points, bands at 14 k-points, cell with vacuum) on 16 vCPUs (AMD EPYC), summing to 8.0 min.", "HSE06 single point with band energies (36 atoms, 18 k-points, bands at 1 k-point): 22 s on 16 vCPUs (AMD EPYC).", "HSE06 single point, 3 runs (cell with vacuum): from 22 s (36 atoms, 6 k-points) to 3.1 min (180 atoms, 2 k-points) on 16 vCPUs (AMD EPYC), summing to 5.1 min.", "r²SCAN+rVV10 single point (36 atoms, 48 k-points): 12 s on 16 vCPUs (AMD EPYC).", "Together these used 22 vCPU-hours.", "These runs were for 3 cuts of its faces together."]}}